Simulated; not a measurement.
{"formula": "NbC", "space_group": "Fm-3m", "property": "sound speeds, the Debye temperature, and rough estimates of the thermal conductivity", "method": {"name": "Christoffel's equation for sound, starting from the crystal as relaxed in BLYP", "program": "dft", "run_in": "BLYP", "by_quantity": ["Debye temperature, longitudinal speed of sound, transverse speed of sound: BLYP, from the elastic constants"], "in_general": "The elastic constants, from strained cells in the ground state's own method, give the speeds and the Debye temperature. Cahill's model gives the conductivity of a glass, and Slack's formula a rough one for the crystal, with no scattering calculated and the anharmonicity guessed from Poisson's ratio. In our test on 51 measured crystals, with r²SCAN's elastic constants, Slack's was typically off by a factor of 2.6, either way. The ground state's own program gives the stresses. Our own scripts fit the elastic constants to them, and apply the published formulas."}, "values": {"longitudinal_sound_speed_of_a_polycrystal_in_km/s": 8.37, "shear_sound_speed_of_a_polycrystal_in_km/s": 5.0, "Debye_mean_of_the_sound_speeds_in_km/s": 5.52, "highest_sound_speed_in_any_direction_in_km/s": 8.81, "lowest_sound_speed_in_any_direction_in_km/s": 4.67, "acoustic_impedance_of_a_polycrystal_in_MRayl": 62.4, "Debye_temperature_from_the_elastic_constants_in_K": 724, "least_lattice_thermal_conductivity_at_300_K_by_Cahill's_model_in_W/(m_K)": 1.45, "lattice_thermal_conductivity_at_300_K_by_Slack's_formula_in_W/(m_K)": null}, "structure": {"cell": {"a": 4.539}, "sites": [["Nb", "4a", 0, 0, 0], ["C", "4b", 0.5, 0.5, 0.5]], "relaxed_in": "BLYP", "starting_structure": "a measured one from the Crystallography Open Database"}, "notes_on_the_results": {"notes": ["Sound, from the elastic constants by the DFT code's BLYP: in a polycrystal 8.37 km/s lengthwise and 5.00 in shear, from a bulk modulus of 274 GPa, a shear modulus of 186 GPa and a density of 7.45 g/cm³. Its acoustic impedance is 62.4 MRayl.", "The three waves' speeds in km/s are 8.81, 4.67 and 4.67 along a. Over all directions they range from 4.67 to 8.81.", "Debye temperature: 724 K, from a mean speed of 5.52 km/s, which is over the single crystal's directions and weights the slowest waves most.", "Cahill's model gives 1.45 W/(m K) at 300 K for the conductivity that its lattice would have as a glass, which is roughly the least that it could have.", "In BLYP it is a metal, whose electrons carry and scatter heat, so Slack's estimate is left out."]}, "run_times": {"this_calculation": ["BLYP relaxation in a fixed cell for the elastic constants, 2 runs (2 atoms, 25×25×25 k-mesh, 1 step): 7 to 9 s each on 16 vCPUs (Intel Xeon)."]}}